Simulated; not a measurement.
{"formula": "La2AlGe3", "space_group": "Pmm2", "property": "plasma frequency and Fermi velocity", "method": {"name": "r²SCAN", "program": "The DFT code and BoltzTraP2 26.3.1", "known_error": "In our tests on 28 metals, its plasma frequencies missed the measured ones by 13% in the median and were mostly too high, most of all in the magnets Fe and FeSn, at 1.7 and 2.6 times the measured."}, "notes": ["BoltzTraP2 interpolated the bands from 1573 irreducible k-points. The sums over the Fermi surface are at 300 K, without spin–orbit coupling. The plasma frequency is Drude's, unscreened. All electrons are taken to have one mean free path λ, which isn't calculated. Correlations that make electrons heavier are left out."], "caution": "The crystal's structure or ground state is in some doubt; see the notes after the results.", "values": {"plasma_frequency_eV": 3.68, "rms_fermi_velocity_1e5_m_per_s": 4.82, "resistivity_times_mean_free_path_1e-16_ohm_m2": 19.0, "lowest_plasma_frequency_eV": 2.86, "highest_plasma_frequency_eV": 4.14, "resistivity_times_mean_free_path_along_best_axis_1e-16_ohm_m2": 16.2, "resistivity_times_mean_free_path_along_worst_axis_1e-16_ohm_m2": 27.1}, "structure": {"cell": {"a": 4.362, "b": 4.355, "c": 7.544}, "sites": [["La", "1a", 0, 0, 0], ["La", "1b", 0, 0.5, 0.4853], ["Al", "1c", 0.5, 0, 0.661], ["Ge", "1c", 0.5, 0, 0.3325], ["Ge", "1d", 0.5, 0.5, 0.1604], ["Ge", "1d", 0.5, 0.5, 0.8203]], "relaxed_in": "r²SCAN", "starting_structure": "a calculated one from the Alexandria database"}, "ground_state": {"method": "r²SCAN", "program": "dft", "energy_above_hull_meV_per_atom": 54, "magnetic_order": "none"}, "notes_on_the_results": {"notes": ["The plasma frequency is 4.14 eV along c, 3.92 along b and 2.86 along a, with a root mean square of 3.68. On their own k-mesh, these sums have 0.53 states per eV and atom at the Fermi level.", "The resistivity times λ is 16.2 × 10⁻¹⁶ Ω m² along c, 16.8 along b and 27.1 along a, with a harmonic mean of 19.0.", "The remaining notes are on the crystal's structure and ground state.", "Another structure of this formula, one built by analogy in space group Pnma, lies 48 meV per atom below the crystal."]}, "run_times": {"this_property": ["r²SCAN single point with band energies (6 atoms, 300 k-points, bands at 100 k-points): 42 s on 4 vCPUs (Intel Xeon).", "r²SCAN single point with band energies, 6 runs (6 atoms, 300 k-points): from 9 s (bands at 252 k-points) to 28 s (bands at 1,573 k-points) on 16 vCPUs, summing to 87 s.", "BoltzTraP2, band interpolation and Boltzmann transport, 4 runs (6 atoms): from 3 s (4 bands, 100 irreducible k-points) to 16 s (5 bands, 1,573 irreducible k-points) on 4 vCPUs (AMD EPYC), summing to 31 s.", "Together these used 28 vCPU-minutes."]}}